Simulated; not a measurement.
{"material": "amorphous SiO₂/largely crystalline HfO₂ with an oxide layer of 50% Bi and 50% Sc, at 3.6×10¹⁴ cations/cm²", "family": "thinner and thicker dipole layers between amorphous silica and largely crystalline hafnia", "design": {"dopant": "Sc", "codopant": "Bi", "share": 50, "cations": 4}, "added_cations_1e14_per_cm2": {"Bi": 1.81, "Sc": 1.81}, "method": "Learned potentials made this structure. NEP89 quenched the two films, and PET-MAD relaxed them, and then, with every mass set to 25 u, melted the middle of the stack at 5000 K, held it at 3200 K for 4.5 ps, cooled it to 1400 K in 9 ps and then to 100 K, and relaxed it. r²SCAN at 500 eV (PAW, Γ point, dipole correction) then relaxed it for up to 12 steps, towards 0.12 eV/Å. Atoms tagged 0 stayed where the potentials put them, and those tagged 2 moved as one body. The undoped stacks' and crystalline oxides' values were calculated beforehand in the DFT code, with the same PAW files. A threshold shift is the vacuum step of a blank, which is the same stack with a layer of HfO₂, less this stack's. The blank's layer has as many cations as this one. What HSE06 adds to the blank is taken from a blank with eight. No cell was tested for whether bonds still join the silica to the hafnia.", "check_against_measurements": "At this dose the method failed its check. With La, Al and Y, mean shifts from the blank were 0.165 V off, where predicting no shift gives 0.166, though the three came out in the measured order. From the stack with no layer, which wasn't the check's zero, they were 0.05 V off. The measured values were interpolated or scaled from other doses, and the other elements and quantities are unchecked at this one. No measured shift was compared for Bi. Measured with Sc alone, in other stacks: −0.05 V for a whole film of its oxide, with fixed charge taken out (Adachi et al., ECS Transactions 11(4), 157, 2007).", "limits": "There is no silicon channel, gate metal or fixed charge, and the layer was put at the interface by hand. The potentials have no explicit long-range electrostatics. PET-MAD's energies favour large dipoles more than r²SCAN's do, so it probably exaggerates differences between layers. The slab's free faces can set its gap. The melt's height is fixed by an assumed volume for each oxide, which the added thickness mostly repeats.", "note": "This is one small glass. Its step scatters from glass to glass by 0.6 to 1.2 V, depending on the layer, so only the mean of many is a prediction. A state's shares are as the DFT code divides it among the atoms, and another division would give other shares.", "zero_of_the_shifts": "The blank only adds HfO₂ to HfO₂, which should shift nothing, yet its vacuum step lies 0.21 ± 0.05 V from that of the stack with no layer, for an unknown cause. So the zero of these shifts is unsure by about that much, and those from the blank were mostly more negative than the measured ones.", "threshold_shift_of_all_cells_V": {"mean": -0.332, "standard_error": 0.062, "cells": 126, "mean_from_the_stack_with_no_layer": -0.119}, "left_out_of_the_mean_because": "the gap was under 0.2 eV", "r2SCAN": {"vacuum_step_hafnia_less_silica_eV": -3.439, "slab_gap_eV": 0.042, "highest_filled_state_shares": {"O": 0.95, "Si": 0.05, "Hf": 0.0, "Bi": 0.0, "Sc": 0.0}, "lowest_empty_state_shares": {"O": 0.4, "Si": 0.0, "Hf": 0.6, "Bi": 0.0, "Sc": 0.0}, "threshold_shift_V": 2.762, "largest_force_left_eV_per_angstrom": 0.1, "dopants": {"Bi": {"effective_coordination_number": 3.02, "oxygen_bond_angstrom": 2.16, "share_of_its_oxygens_on_Si": 0.5, "share_of_its_oxygens_on_Hf": 0.5}, "Sc": {"effective_coordination_number": 5.46, "oxygen_bond_angstrom": 2.127, "share_of_its_oxygens_on_Si": 0.56, "share_of_its_oxygens_on_Hf": 0.56}}, "Si_O_Si_bridges": 43, "oxygens_on_one_Si": 10, "O_O_bonds": 0}, "structure_from_the_learned_potentials": {"cell_angstrom": [10.5, 10.5, 28.0], "elements": "O Si O Si O O O O O O Si O Si O O O O Si O Si O O O Si O O Si O O O O Si Si Si O O Si O Si O O O O O O O Si Si Si O Si O Si Si O Si O O O O Si O Si Si O O O O O O Si O O Hf O O O O O O O Hf O O Hf O O Hf Hf Hf Hf O O O O O Hf O O O O O Hf O Hf Hf Hf O Hf O Hf Hf O O O Hf O Hf Hf O O O O Hf O O O O O O Hf O O Hf O O Hf O O Hf Hf O O O Bi O O O O O Sc Bi O Sc", "tags": "1000110001011011010110111001100111110001110011100010011110000100000001001121121222111222111222112121122121211221121121122122122221122211211222111111111111", "positions_angstrom": [[0.854, 3.588, 10.172], [8.499, 0.38, 6.552], [6.005, 5.307, 8.144], [9.253, 5.872, 7.087], [6.927, 2.225, 12.153], [6.886, 3.9, 10.155], [2.183, 1.842, 8.333], [8.112, 10.235, 7.995], [0.698, 2.908, 6.412], [6.331, 9.085, 9.722], [9.8, 2.844, 7.259], [7.979, 4.484, 12.509], [0.975, 2.106, 9.416], [5.594, 0.103, 7.525], [2.534, 4.268, 11.93], [8.993, 0.62, 11.335], [1.512, 9.627, 8.001], [6.264, 8.842, 11.345], [10.091, 1.973, 8.596], [0.986, 4.615, 11.419], [4.304, 3.962, 9.845], [7.318, 10.379, 5.54], [6.819, 1.084, 9.806], [3.991, 4.665, 11.267], [6.609, 10.25, 12.076], [7.854, 5.862, 6.254], [1.434, 7.113, 6.238], [0.162, 9.018, 11.316], [2.81, 8.414, 9.959], [1.994, 0.681, 5.972], [9.397, 4.352, 7.625], [0.596, 7.611, 12.028], [0.031, 0.135, 11.541], [3.533, 2.951, 15.142], [10.145, 7.385, 13.295], [4.694, 8.57, 11.799], [5.011, 2.874, 6.337], [5.503, 6.865, 6.037], [4.252, 7.87, 6.044], [7.254, 7.771, 12.034], [2.22, 7.839, 12.411], [1.025, 0.957, 10.552], [9.069, 6.907, 8.35], [4.816, 9.271, 5.329], [0.695, 6.191, 11.165], [3.89, 6.244, 11.002], [6.735, 3.771, 11.762], [2.5, 8.381, 8.393], [2.096, 2.129, 6.728], [8.59, 2.023, 6.529], [3.42, 7.742, 11.273], [5.71, 4.23, 5.756], [5.738, 3.947, 9.02], [9.054, 3.839, 13.556], [5.264, 4.321, 12.223], [7.396, 0.936, 11.321], [0.077, 4.142, 12.746], [1.685, 7.072, 7.857], [0.053, 6.23, 6.119], [9.991, 10.393, 6.246], [1.025, 9.971, 6.471], [3.177, 1.778, 14.054], [6.66, 10.376, 8.707], [6.28, 5.552, 6.543], [3.852, 8.416, 7.511], [5.303, 1.534, 5.455], [3.381, 3.003, 6.303], [5.571, 2.79, 7.881], [1.128, 8.597, 5.643], [2.247, 3.971, 14.918], [5.718, 0.02, 5.902], [2.946, 6.941, 5.552], [1.268, 0.041, 18.961], [8.306, 9.311, 17.235], [6.585, 9.225, 20.852], [6.54, 5.438, 16.942], [4.374, 9.064, 15.171], [6.583, 3.978, 20.853], [9.286, 2.275, 13.822], [8.336, 3.652, 22.664], [8.335, 8.903, 22.665], [4.833, 5.092, 21.146], [3.308, 2.418, 16.691], [1.281, 9.724, 15.168], [10.199, 1.424, 18.596], [10.084, 9.226, 20.848], [1.342, 1.21, 22.611], [8.334, 10.341, 21.138], [1.239, 3.791, 16.871], [3.134, 1.31, 18.478], [8.365, 4.391, 16.927], [10.087, 1.251, 20.657], [4.836, 1.21, 22.611], [3.082, 3.979, 20.854], [4.952, 3.66, 15.282], [10.004, 0.188, 16.977], [4.836, 10.34, 21.139], [4.881, 0.028, 18.97], [1.332, 3.65, 22.671], [4.634, 7.728, 18.237], [10.332, 5.331, 16.935], [6.584, 6.502, 20.662], [3.084, 7.756, 22.243], [8.588, 9.52, 15.001], [3.084, 2.503, 22.238], [5.028, 4.02, 17.305], [10.085, 2.505, 22.239], [6.711, 8.109, 16.828], [1.181, 9.39, 17.148], [1.33, 8.903, 22.665], [1.334, 5.09, 21.146], [10.159, 6.666, 18.47], [6.566, 0.138, 16.983], [3.087, 1.256, 20.651], [8.336, 0.342, 18.937], [3.072, 6.37, 18.589], [4.83, 3.65, 22.667], [6.586, 6.781, 18.461], [4.977, 9.318, 17.02], [10.088, 3.975, 20.852], [8.327, 1.213, 22.609], [1.273, 5.373, 19.083], [1.34, 6.462, 22.615], [1.333, 10.342, 21.138], [3.084, 10.227, 17.187], [3.089, 6.506, 20.659], [3.083, 9.23, 20.856], [10.084, 6.502, 20.662], [8.336, 6.462, 22.617], [0.664, 2.188, 15.594], [6.472, 1.369, 18.563], [6.583, 1.252, 20.653], [4.836, 8.899, 22.665], [6.585, 7.754, 22.243], [3.077, 4.946, 17.202], [9.616, 2.977, 17.589], [10.085, 7.758, 22.241], [4.943, 5.328, 19.018], [8.293, 7.95, 18.792], [6.582, 2.504, 22.236], [8.336, 5.092, 21.144], [4.835, 6.459, 22.621], [0.582, 0.577, 13.025], [4.773, 2.558, 18.734], [3.0, 9.955, 13.909], [1.468, 2.549, 18.495], [10.002, 8.131, 17.006], [6.932, 2.97, 17.436], [8.392, 5.4, 18.814], [8.754, 4.6, 14.939], [9.979, 0.53, 14.851], [8.175, 7.625, 13.975], [1.651, 7.734, 18.181], [1.201, 2.584, 13.764]]}, "structure_after_r2SCAN": {"cell_angstrom": [10.5, 10.5, 28.0], "elements": "O Si O Si O O O O O O Si O Si O O O O Si O Si O O O Si O O Si O O O O Si Si Si O O Si O Si O O O O O O O Si Si Si O Si O Si Si O Si O O O O Si O Si Si O O O O O O Si O O Hf O O O O O O O Hf O O Hf O O Hf Hf Hf Hf O O O O O Hf O O O O O Hf O Hf Hf Hf O Hf O Hf Hf O O O Hf O Hf Hf O O O O Hf O O O O O O Hf O O Hf O O Hf O O Hf Hf O O O Bi O O O O O Sc Bi O Sc", "tags": "1000110001011011010110111001100111110001110011100010011110000100000001001121121222111222111222112121122121211221121121122122122221122211211222111111111111", "positions_angstrom": [[0.93, 3.609, 10.102], [8.499, 0.38, 6.552], [6.005, 5.307, 8.144], [9.253, 5.872, 7.087], [6.996, 2.178, 12.167], [6.896, 3.855, 10.146], [2.183, 1.842, 8.333], [8.112, 10.235, 7.995], [0.698, 2.908, 6.412], [6.34, 9.075, 9.7], [9.8, 2.844, 7.259], [8.065, 4.426, 12.468], [0.984, 2.118, 9.381], [5.594, 0.103, 7.525], [2.596, 4.237, 11.914], [9.07, 0.595, 11.362], [1.512, 9.627, 8.001], [6.351, 8.798, 11.303], [10.091, 1.973, 8.596], [1.08, 4.632, 11.327], [4.318, 3.948, 9.85], [7.318, 10.379, 5.54], [6.85, 1.058, 9.83], [4.063, 4.64, 11.275], [6.712, 10.183, 12.079], [7.854, 5.862, 6.254], [1.434, 7.113, 6.238], [0.258, 9.02, 11.289], [2.859, 8.393, 9.954], [1.994, 0.681, 5.972], [9.397, 4.352, 7.625], [0.708, 7.606, 11.964], [0.12, 0.132, 11.499], [3.825, 2.892, 14.958], [10.253, 7.317, 13.213], [4.78, 8.541, 11.778], [5.011, 2.874, 6.337], [5.503, 6.865, 6.037], [4.252, 7.87, 6.044], [7.344, 7.712, 11.964], [2.321, 7.841, 12.399], [1.075, 0.98, 10.517], [9.069, 6.907, 8.35], [4.816, 9.271, 5.329], [0.848, 6.21, 11.082], [3.978, 6.22, 11.025], [6.797, 3.718, 11.747], [2.5, 8.381, 8.393], [2.096, 2.129, 6.728], [8.59, 2.023, 6.529], [3.503, 7.717, 11.243], [5.71, 4.23, 5.756], [5.738, 3.947, 9.02], [9.206, 3.816, 13.457], [5.33, 4.277, 12.229], [7.464, 0.893, 11.322], [0.188, 4.139, 12.651], [1.685, 7.072, 7.857], [0.053, 6.23, 6.119], [9.991, 10.393, 6.246], [1.025, 9.971, 6.471], [3.416, 1.767, 13.851], [6.66, 10.376, 8.707], [6.28, 5.552, 6.543], [3.852, 8.416, 7.511], [5.303, 1.534, 5.455], [3.381, 3.003, 6.303], [5.571, 2.79, 7.881], [1.128, 8.597, 5.643], [2.549, 3.937, 14.791], [5.718, 0.02, 5.902], [2.946, 6.941, 5.552], [1.65, -0.057, 18.786], [8.675, 9.237, 17.064], [6.975, 9.143, 20.667], [6.896, 5.361, 16.775], [4.739, 9.086, 14.964], [6.972, 3.896, 20.668], [9.462, 2.269, 13.788], [8.725, 3.57, 22.479], [8.724, 8.822, 22.48], [5.222, 5.011, 20.962], [3.609, 2.314, 16.492], [1.633, 9.693, 15.015], [10.584, 1.341, 18.427], [10.473, 9.144, 20.663], [1.731, 1.128, 22.427], [8.723, 10.259, 20.954], [1.603, 3.736, 16.744], [3.506, 1.218, 18.283], [8.722, 4.31, 16.792], [10.476, 1.17, 20.472], [5.225, 1.128, 22.426], [3.471, 3.897, 20.669], [5.265, 3.567, 15.104], [10.378, 0.115, 16.822], [5.225, 10.258, 20.954], [5.271, -0.057, 18.793], [1.722, 3.568, 22.487], [4.996, 7.639, 18.026], [10.686, 5.263, 16.765], [6.974, 6.42, 20.477], [3.473, 7.674, 22.058], [8.891, 9.468, 14.908], [3.473, 2.421, 22.054], [5.407, 3.939, 17.105], [10.474, 2.424, 22.055], [7.08, 8.026, 16.651], [1.546, 9.306, 16.961], [1.719, 8.821, 22.481], [1.724, 5.009, 20.961], [10.543, 6.59, 18.284], [6.927, 0.064, 16.802], [3.476, 1.174, 20.466], [8.709, 0.256, 18.765], [3.457, 6.29, 18.407], [5.219, 3.568, 22.482], [6.948, 6.705, 18.282], [5.35, 9.245, 16.81], [10.477, 3.893, 20.668], [8.716, 1.131, 22.424], [1.657, 5.267, 18.891], [1.73, 6.381, 22.43], [1.722, 10.26, 20.953], [3.461, 10.124, 17.032], [3.478, 6.424, 20.474], [3.472, 9.149, 20.672], [10.473, 6.42, 20.477], [8.725, 6.38, 22.432], [0.939, 2.185, 15.463], [6.849, 1.282, 18.375], [6.972, 1.171, 20.468], [5.225, 8.818, 22.48], [6.974, 7.672, 22.059], [3.472, 4.86, 17.037], [9.97, 2.927, 17.518], [10.474, 7.676, 22.056], [5.324, 5.243, 18.848], [8.66, 7.859, 18.616], [6.972, 2.423, 22.052], [8.726, 5.01, 20.959], [5.224, 6.378, 22.436], [0.767, 0.576, 12.949], [5.141, 2.465, 18.514], [3.307, 9.952, 13.713], [1.847, 2.447, 18.334], [10.375, 8.06, 16.85], [7.299, 2.88, 17.24], [8.754, 5.323, 18.65], [8.998, 4.637, 14.825], [10.241, 0.52, 14.735], [8.293, 7.58, 13.871], [2.029, 7.63, 17.979], [1.436, 2.619, 13.613]]}, "run_times": ["melt and quench of 2 cells with the learned potential PET-MAD, 64 runs (154 atoms): 2,175 to 4,203 s each on 4 vCPUs (AMD EPYC, Intel Xeon).", "r²SCAN relaxation, 128 runs (154 atoms): 75 to 1,168 s each on 16 vCPUs (AMD EPYC, Intel Xeon).", "HSE06 single point, 4 runs (154 atoms): 345 to 671 s each on 16 vCPUs (AMD EPYC, Intel Xeon)."]}